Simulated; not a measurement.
{"step": "Ru(C6H6)(chd)* → Ru(C6H6)* + chd*", "covered_by": "C2H5*, 7 in the cell, or 4.3 a nm²", "abbreviations": {"chd": "1,3-cyclohexadiene, C6H8", "C6H6": "benzene, C6H6"}, "face": "RuAl(100)", "about": "Part of a network of reactions for the thermal atomic layer deposition of RuAl on itself. The slab was cut from the crystal at rev-vdW-DF2's lattice (a = 2.993 Å), and is 8.8 Å thick, with its lowest 57% of atoms held and Al outermost. In rev-vdW-DF2 it had the lowest surface energy of 8 endings of 5 low-index faces that aren't polar, each in its smallest cell, at chemical potentials midway between those of the film's equilibria with its two neighbouring solids. In rev-vdW-DF2's tests of this slab with Cl, CO and an adatom, a finer k-mesh than the energies' moved an energy of adsorption by up to 0.02 eV (0.9%), a wider cell (where the site was the same) by 0.02 eV (0.9%), and more held layers by 0.02 eV (1.2%), where the percentages are of those energies' mean size.", "method": "Plane-wave PAW DFT in our DFT code. rev-vdW-DF2 made the structures and vibrations, from starts that learned potentials proposed, and r²SCAN+rVV10, optB88-vdW and RPBE are single points on those structures. optB88-vdW is close kin to rev-vdW-DF2, so their agreement shows little. RPBE has no dispersion, so it binds large fragments too weakly, to the slab and to each other. A star marks what is adsorbed. Energies are electronic, with no zero-point energy unless they say so. PET-MAD ran with D3 dispersion. The slab is Al72Ru54, with its lowest 72 atoms held, in a cell of 1.61 nm² by 30 Å, with a dipole correction. Its k-mesh is 2×2 shifted for structures and 3×3 for energies, which are extrapolated from a Gaussian smearing of 0.2 eV. Each energy had a search for lower electronic states. rev-vdW-DF2's also tested for a magnet, and the other methods have spin only where it found one. In a bond or a structure the slab's atoms are marked (s) and the layer's (l), and z is from the slab's highest atom under the layer alone. Atoms count as bonded within 1.22 times the sum of their covalent radii plus 0.1 Å, and hollows of different stacking aren't told apart. Wavenumbers are with the slab held still, so by the reduced mass the stretch of a bond to one of its atoms is too low, by up to about half where that atom is much the lighter. The layer is held still too, so the stretch of a heavy atom's bond to one of its light atoms can be several times too low. The layer's copies are spectators, and whatever the equation names is added to them. Every structure has that same count, which stay whole on the slab but are arranged anew, and its energy is taken against the layer alone, as its own search arranged it, which needn't be the lowest way. What is added can squeeze the spectators into the rest of a small cell, which can cost more than on a wide face at this coverage. Only a metal atom that is added, bare or in a complex, may bond to spectators, and not if one of its ligands is their like. Any other bond to one counts as another species, and so as another step. Whether such a layer would form, or last at a process's temperature, isn't tested here. Each reactant and product is at its lowest found, in a cell of its own with the whole layer. But Ru(C6H6)(chd)* was sought by landing the free molecule, so a lower form may lie behind a barrier. A path may pass through such a form, and the values still count from the given one.", "the_layer_alone_in_rev-vdW-DF2": {"copies_by_their_bonds": {"C to 1 Al": 7}}, "search": "The learned potential PET-MAD began 64 scans, tried tops in 272 further arrangements of the spectators, and refined the lowest. DFT tried 3 of its lowest paths, and a lower one may exist. Moves between sites, of the spectators too, are taken to be faster than the step.", "known_errors": ["Against 15 barriers of small molecules on Ru, Rh, Ir and NiAl, derived from measurements (three are those of functionals that match molecular beams, one of them RPBE), the mean absolute error was 0.41 eV (46% of the mean size) in rev-vdW-DF2, 0.50 (55%) in r²SCAN+rVV10, 0.35 (39%) in optB88-vdW and 0.16 (18%) in RPBE. On average rev-vdW-DF2 put the 7 from the gas 0.56 eV (77%) too low, the 5 splittings on the surface 0.29 eV (31%) too low and the 3 recombinations 0.28 eV (22%) too high. In rev-vdW-DF2, 29 differences between them of over 0.2 eV (0.87 on average) were 58% off, and 86% had the right sign. So rev-vdW-DF2 missed our pass mark (0.2 eV and 25%, with differences under 50% off and 85% right in sign). RPBE met it. Trends between faces are barely tested. No measured case had a halogen, a precursor or a large ligand, or was on Mo or a silicide.", "In all 26 whole reactions that were checked against tabulated enthalpies (of metal halides, carbonyls and RuO₄), all four methods put the way from the gaseous precursor to the film too far uphill, by a mean 1.6 to 1.9 eV a molecule (47% to 57% of the mean size). Their spread doesn't show this error, and how it's shared among the steps is unknown.", "That check is of clean faces. Among spectators only two values were checked, water's binding among O on Ru and CO's barrier to burning among O on Rh (with 0.44 of a layer, against the measured 0.5), and the mean absolute error was 0.18 eV (20% of the mean size) in rev-vdW-DF2, 0.33 (37%) in r²SCAN+rVV10, 0.18 (21%) in optB88-vdW and 0.27 (30%) in RPBE. These are too few for a pass.", "A lower arrangement may exist. A fragment that is no step's reactant has seldom had such a start.", "Of 161 random states and tops on covered faces, a search twice as long from another seed found one lower by over 0.1 eV for 29 (18%), by 1.12 eV at most, and only a higher one for 25. It found one for 1 of the 2 that had none.", "In 14 random cases with no spin in the narrower cells, VASP's r²SCAN+rVV10 gave the saddles' heights over their two ends within 0.008 eV of this program's on average (1.0% of their mean size), and 0.04 eV at worst."], "outcome": "On the lowest proposed path DFT couldn't converge this step's saddle, so the barrier is only an estimate, which may be too high or too low. The top is no stationary point: DFT relaxed it with its reacting coordinates held where PET-MAD's path was highest, and with springs on any other bond within the adsorbate that was about to part. Its distances from the slab were held too, as a first relaxation slid away from that point or was otherwise unsound. ", "in_rev-vdW-DF2": {"apart": {"Ru(C6H6)(chd)*": "no bond to the slab"}, "at_the_top": {"bonds_to_the_slab_Å": {"C4–Al(s)": [2.17], "C6–Al(s)": [2.05], "C16–Al(s)": [2.03], "C20–Al(s)": [2.46], "C26–Al(s)": [2.08]}, "own_bonds_Å": {"C2–C4": 1.48, "C4–C6": 1.54, "C6–C8": 1.54, "C8–C11": 1.54, "C2–C14": 1.35, "C11–C14": 1.5, "Ru1–C18": 2.02, "C16–C18": 1.48, "Ru1–C20": 2.02, "C18–C20": 1.47, "Ru1–C22": 2.06, "C20–C22": 1.47, "Ru1–C24": 2.11, "C22–C24": 1.46, "C16–C26": 1.54, "C24–C26": 1.5}, "bader_charge_e": -2.56, "bader_charges_e": {"Ru1": 0.42, "C2": -0.03, "C4": -0.53, "C6": -0.6, "C8": 0.05, "C11": 0.04, "C14": -0.09, "C16": -0.54, "C18": -0.18, "C20": -0.34, "C22": -0.26, "C24": -0.06, "C26": -0.53}, "work_function_eV": {"the_layer_alone": 4.21, "with_it": 3.94}, "moment_of_the_cell_μB": 0.29, "wavenumbers_cm-1": "43i 60 62 102 112 126 154 167 187 190 206 245 305 385 407 425 434 464 504 518 534 536 546 566 587 652 710 741 786 799 805 837 841 870 881 890 911 915 924 936 956 963 967 1007 1033 1035 1038 1073 1075 1112 1122 1155 1196 1217 1229 1255 1264 1288 1291 1310 1321 1336 1354 1377 1425 1460 1570 2825 2877 2916 2937 2944 2965 2982 3007 3020 3024 3030 3046 3053 3073", "to_the_nearest_spectators_Å": ["H17–H(l) 1.86", "H3–H(l) 1.87", "H25–H(l) 1.98"], "structure_Å": "Ru1 0.00 0.00 3.75; C2 -1.15 3.67 3.21; H3 -0.20 4.20 3.27; C4 -2.02 3.89 2.04; H5 -2.40 4.94 2.12; C6 -3.23 2.93 1.93; H7 -4.13 3.54 2.09; C8 -3.30 1.79 2.95; H9 -2.71 0.90 2.66; H10 -4.34 1.42 3.01; C11 -2.82 2.20 4.35; H12 -2.79 1.33 5.03; H13 -3.57 2.90 4.80; C14 -1.49 2.88 4.26; H15 -0.81 2.84 5.13; C16 0.97 1.58 1.66; H17 1.03 2.47 2.31; C18 -0.30 0.91 1.97; H19 -1.19 1.54 1.88; C20 -0.52 -0.55 1.87; H21 -1.50 -1.02 1.77; C22 0.64 -1.34 2.32; H23 0.54 -2.41 2.51; C24 1.77 -0.51 2.71; H25 2.55 -1.02 3.29; C26 2.19 0.66 1.87; H27 2.99 1.21 2.39; Al(s) -1.38 4.35 0.02; Al(s) -3.47 2.41 -0.04; Al(s) 0.78 2.38 -0.20; Al(s) -1.34 0.29 -0.29; Al(s) 2.81 0.31 -0.08; H(l) 1.62 4.22 2.13; H(l) -0.21 5.62 2.06; H(l) 4.26 -1.65 2.52"}}, "notes": ["On the clean face's lowest proposed path DFT found no saddle, as it only rises towards the products, so there is no top to compare.", "In RPBE the reactant lies above the free molecule at this structure, so barriers and rates from that state mean little there."], "run_times": ["a search for a fragment's layers with the learned potential PET-MAD (252 atoms): 12,454 s on 16 vCPUs (Intel Xeon).", "anneals by molecular dynamics, and relaxations with a learned potential, and not DFT (175 atoms): 81 s on one shared H100.", "relaxations with a learned potential, and not DFT (175 atoms): 2 s on one shared H100.", "rev-vdW-DF2 relaxation of a slab in our DFT code, 4 runs (175 atoms): 168 to 831 s each on 16 vCPUs (AMD EPYC, Intel Xeon).", "rev-vdW-DF2 single point on a slab in our DFT code, with a search for lower electronic states, 3 runs (175 atoms): 78 to 1,079 s each on 16 vCPUs (AMD EPYC, Intel Xeon).", "a search for a fragment's poses with the learned potential PET-MAD (153 atoms): 1,210 s on 16 vCPUs (AMD EPYC).", "a search for a step's saddles with the learned potential PET-MAD, 2 runs (153 to 202 atoms): 7,518 to 23,535 s each on 16 vCPUs (AMD EPYC, Intel Xeon).", "a search for a fragment's poses among spectators with the learned potential PET-MAD (202 atoms): 2,051 s on 16 vCPUs (AMD EPYC).", "rev-vdW-DF2 search for a saddle and its ends in our DFT code, with the learned potential PET-MAD choosing the steps (202 atoms): 20,137 s on 16 vCPUs (Intel Xeon).", "r²SCAN+rVV10 single point on a slab in our DFT code, with a search for lower electronic states (175 atoms): 404 s on 16 vCPUs (Intel Xeon).", "optB88-vdW single point on a slab in our DFT code, with a search for lower electronic states (175 atoms): 159 s on 16 vCPUs (AMD EPYC).", "RPBE single point on a slab in our DFT code, with a search for lower electronic states (175 atoms): 93 s on 16 vCPUs (AMD EPYC).", "rev-vdW-DF2 relaxation of a held top in our DFT code, with the learned potential PET-MAD choosing the steps (202 atoms): 780 s on 16 vCPUs (AMD EPYC).", "rev-vdW-DF2 single point on a slab in our DFT code, with a search for lower electronic states (202 atoms): 323 s on 32 vCPUs (AMD EPYC).", "r²SCAN+rVV10 single point on a slab in our DFT code, with a search for lower electronic states (202 atoms): 370 s on 32 vCPUs (AMD EPYC).", "optB88-vdW single point on a slab in our DFT code, with a search for lower electronic states (202 atoms): 346 s on 32 vCPUs (Intel Xeon).", "RPBE single point on a slab in our DFT code, with a search for lower electronic states (202 atoms): 157 s on 32 vCPUs (AMD EPYC).", "rev-vdW-DF2 force constants of an adsorbate by finite differences in our DFT code, 5 runs (202 atoms): 2,046 to 7,112 s each on 16 vCPUs (AMD EPYC, Intel Xeon)."]}